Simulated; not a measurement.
{"formula": "LuMnO3", "space_group": "P6_3cm", "property": "the elastic constants, and the bulk, shear and Young's moduli, in HSE06+D3", "method": {"name": "small strains in HSE06, starting from the crystal as relaxed in HSE06+D3", "program": "dft", "run_in": "HSE06+D3", "as_run": ["The DFT code strained the relaxed crystal in HSE06+D3. Its stresses aren't corrected for its coarse k-mesh, since we make no such correction for a magnetic insulator."], "in_general": "The crystal is relaxed in HSE06, with D3 dispersion if its ground state is in HSE06+D3 or has layers, chains or molecules, and strained slightly along each independent direction, in its magnetic order. Each cell's atoms are relaxed on a coarse k-mesh, and r²SCAN's change of stress on a fine one corrects for that, except in magnetic, correlated or nearly gapless insulators. The moduli are Hill's means at 0 K. The DFT code relaxes the crystal and each strained cell's atoms, and gives the stresses. Our own scripts combine them and fit the constants."}, "notes": ["The DFT code strained the relaxed crystal in HSE06+D3. Its stresses aren't corrected for its coarse k-mesh, since we make no such correction for a magnetic insulator."], "structure": {"cell": {"a": 5.991, "c": 11.309}, "sites": [["Lu", "2a", 0, 0, 0], ["Lu", "4b", "1/3", "2/3", 0.0463], ["Mn", "6c", 0.3336, 0, 0.2765], ["O", "2a", 0, 0, 0.3014], ["O", "4b", "1/3", "2/3", 0.2555], ["O", "6c", 0.304, 0, 0.1128], ["O", "6c", 0.3623, 0, 0.4398]], "relaxed_in": "HSE06+D3", "starting_structure": "a measured one from the Crystallography Open Database"}, "values": {"bulk_modulus_in_HSE06+D3_in_GPa": 184, "shear_modulus_in_HSE06+D3_in_GPa": 84, "Young's_modulus_in_HSE06+D3_in_GPa": 220}, "notes_on_the_results": {"notes": ["Elastic constants in GPa (atoms relaxed under strains of about 1%, x along a and y in the plane of a and b, averaged over magnetic domains): C₁₁ = 251, C₁₂ = 131, C₁₃ = 137, C₃₃ = 377, C₄₄ = 111.", "A polycrystal, by Hill's mean: bulk modulus 184 GPa, shear modulus 84.4 GPa, Young's modulus 220 GPa, Poisson's ratio 0.30."], "on_the_method": {"caveats": ["Its ground state is ferrimagnetic by opposed spins, unequal in size or number, on sites that are all alike in the starting structure."]}}, "run_times": {"this_calculation": ["HSE06+D3 relaxation in a fixed cell for the elastic constants, 7 runs (30 atoms, 24 k-points, spin-polarised): from 2.3 min (3 steps) to 5.0 min (5 steps) on 32 vCPUs, summing to 24 min."]}}